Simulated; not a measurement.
{"formula": "LiCaCrF6", "space_group": "P312", "property": "magnetic ordering temperature, exchange couplings and magnons", "method": {"name": "r²SCAN+U (U = 1 eV on Cr) fit to collinear orders' energies, with a classical Monte Carlo", "program": "The DFT code and UppASD 6.0.2", "known_error": "On oxides and fluorides with a U it was mostly too low, and came within a quarter of the measured ordering temperature for 7 of 9 in our first test but only 1 of 11 in a second, where it gave 0.1 to 2 times the measured one, and it was far too high for a ferromagnetic iodide."}, "notes": ["These values belong to the calculated collinear order, which may well not be the real one, and another order would have others.", "The couplings are from the energies of collinear orders, with the relaxed crystal held. 16 runs were made, in cells of up to 36 atoms. The k-meshes have 24 to 48 points.", "The remaining notes are on the crystal's structure and ground state.", "In our tests on five chlorides and bromides, the gap in r²SCAN with a U was up to 1.5 eV too narrow. We have tested no fluoride, whose gap may be several eV too narrow.", "r²SCAN+U can choose the wrong magnetic order, or give one to a crystal that really has none."], "caution": "The crystal's structure or ground state is in some doubt; see the notes after the results.", "structure": {"cell": {"a": 5.082, "c": 4.899}, "sites": [["Li", "1a", 0, 0, 0], ["Ca", "1d", "1/3", "2/3", 0.5], ["Cr", "1e", "2/3", "1/3", 0], ["F", "6l", 0.3478, 0.0298, 0.2191]], "relaxed_in": "r²SCAN+U (U = 1 eV on Cr)", "starting_structure": "a calculated one from the Alexandria database"}, "values": {"curie_temperature_K": null}, "ground_state": {"method": "r²SCAN+U", "program": "dft", "energy_above_hull_meV_per_atom": 0, "magnetic_order": "ferromagnetic", "kind_of_order_is_decided_in_this_method": false}, "notes_on_the_results": {"notes": ["They are fitted to E = −Σ J e·e over pairs of unit vectors, so a positive J favours parallel spins. There are 5 couplings, out to 8.8 Å, which take in those of longer bonds. Of the couplings, 1 is too small to tell from none, and taken as none. The fit misses the energies by 0.00 meV per spin, where those energies span 0.05 meV per spin. The spins are Cr 3.0 μB, by the orders' net moments.", "No coupling reaches 0.01 meV, so its spins are as good as free, and there are no values.", "The remaining notes are on the crystal's structure and ground state.", "The magnetic order is undecided, since the lowest states are too close to rank with confidence.", "The gap depends on the order: in r²SCAN+U and on the same k-points, another state, with opposed spins and no net moment, has a gap that is 0.11 eV wider."]}, "run_times": {"this_property": ["r²SCAN+U single point, 6 runs (18 atoms, spin-polarised): from 16 s (48 k-points) to 35 s (45 k-points) on 4 vCPUs (Intel Xeon), summing to 2.8 min.", "r²SCAN+U single point, 10 runs (36 atoms, spin-polarised): from 13 s (24 k-points) to 74 s (30 k-points) on 16 vCPUs (Intel Xeon), summing to 4.2 min.", "Together these used 79 vCPU-minutes."]}}